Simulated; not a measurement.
{"formula": "Hf6FeGa2", "space_group": "P-62m", "property": "phonon-limited electrical resistivity", "method": {"name": "An attempt at harmonic phonons and their coupling to each spin's electrons by linear response in PBEsol, without spin–orbit coupling", "program": "dft", "known_error": "It leaves out magnons and disorder of the spins, and in our tests it gave 0.24 to 0.79 times the measured resistivities of seven magnets that are ordered at 300 K, and Fe's current a polarisation of 21%, against 77% measured in a film (arXiv:2412.20531)."}, "notes": ["It's in PBEsol since we don't run r²SCAN's linear response on magnets.", "The remaining notes are on the crystal's structure and ground state.", "r²SCAN puts the magnetic metals Cr, Fe and Co too low in energy beside many of their compounds, so one that has been made can seem unstable, most of all where that element is among its competing phases.", "r²SCAN can give a metal moments that are too large, or that the real one lacks, and can choose the wrong order."], "caution": "The crystal's structure or ground state is in some doubt; see the notes after the results.", "structure": {"cell": {"a": 7.726, "c": 3.338}, "sites": [["Hf", "3f", 0.3972, 0, 0], ["Hf", "3g", 0.749, 0, 0.5], ["Fe", "1a", 0, 0, 0], ["Ga", "2d", "1/3", "2/3", 0.5]], "relaxed_in": "r²SCAN", "starting_structure": "a calculated one from the Materials Project"}, "values": {"resistivity_300K_microohm_cm": null}, "ground_state": {"method": "r²SCAN", "program": "dft", "energy_above_hull_meV_per_atom": 33, "magnetic_order": "antiferromagnetic"}, "notes_on_the_results": {"notes": ["No value is given. PBEsol loses its moments, so the response would be of another state than the ground state's. Either state may be the real one.", "The remaining notes are on the crystal's structure and ground state.", "In its magnetic order, a distortion shifts atoms by up to 0.02 Å, which is averaged out in the structure that is given."]}, "run_times": {"this_property": ["PBEsol single point, 2 runs (18 atoms): 23 s (36 k-points, spin-polarised) and 82 s (270 k-points) on 4 vCPUs (AMD EPYC).", "PBEsol single point (18 atoms, 270 k-points, spin-polarised): 43 s on 16 vCPUs (AMD EPYC).", "PBEsol relaxation, 2 runs (18 atoms): 30 s (165 k-points, 5 steps) and 45 s (270 k-points, 4 steps) on 16 vCPUs (AMD EPYC).", "Together these used 38 vCPU-minutes."]}}